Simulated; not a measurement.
{"formula": "Sr2CoWO6", "space_group": "P2_1/c", "property": "lattice thermal conductivity", "of": {"temperature_K": 600}, "method": {"name": "the phonons' Boltzmann equation with three-phonon, four-phonon and isotope scattering but none by spins, and wave-like tunnelling between branches, on forces from r²SCAN+U", "program": "The DFT code, phono3py 4.13 and FourPhonon 1.3, with our own scripts for the force constants", "known_error": "In our test of r²SCAN near 300 K on 7 crystals with such strongly damped phonons, it was typically a factor of 1.4 from the measured value, and mostly too low. None of those was a metal or a magnet, or held hydrogen."}, "notes": ["The conductivity is a mean over directions, for the perfect lattice as it is at 0 K, whether or not that survives to this temperature.", "The force constants were fitted to the forces in 36 randomly displaced supercells, with Born charges found by perturbation theory with PBEsol+U, on the crystal as relaxed in that, with a U of 3.32 eV on Co and 6.2 eV on W.", "The forces are those of the antiferromagnetic state that was calculated, at 0 K. Heat that the spins carry is left out, and so is their scattering of phonons. That scattering would lower the lattice's part, above all where the spins are disordered. In our test at 300 K, MnF₂, MnO and MnTe, and NiO and Fe₂O₃ with a U, came out at 0.7 to 1.4 times their measured conductivities, but Cr₂O₃ at 3.4 times.", "The strongest bonds set the cubic forces' share, which says little of a loosely held atom.", "The carriers' medians are weighted by the heat that each mode carries, and that of the free path needn't be the product of the other two. These medians follow whichever modes still carry the heat, so more scattering can raise them.", "Branches are counted from the lowest at each wavevector.", "The phonons' mesh has 405 wavevectors, and a listed mode's share of the heat is that of all its equivalent wavevectors together. The modes nearest Γ also stand for the longer waves that the mesh misses, so their shares, and those of the lowest frequencies, depend on the mesh. The four-phonon rates are sampled at random, so the lifetime and share of a mode that is scattered mostly that way can be far off.", "Tunnelling between branches is in the conductivity, and is left out of the shares of the heat and of the medians.", "The grains' walls are taken to scatter every phonon. The values by axis within one grain have the bulk crystal's tunnelling.", "An element's sites are numbered in the order in which the structure lists them.", "The heat capacity and the diffusivity too are the vibrations' alone.", "Wavevectors q are in the reciprocal axes of the conventional cell.", "The values leave out spin–orbit coupling.", "The remaining notes are on the crystal's structure and ground state.", "In our tests on oxides, the gap in r²SCAN with a U missed measured ones by 0.5 eV on average, and was about as often too wide as too narrow.", "r²SCAN+U can choose the wrong magnetic order, or give one to a crystal that really has none."], "caution": "Some of these results are doubtful; see the notes after them.", "structure": {"cell": {"a": 5.621, "b": 5.612, "c": 9.708, "beta": 125.27}, "sites": [["Sr", "4e", 0.253, 0.0199, 0.7499], ["Co", "2a", 0, 0, 0], ["W", "2d", 0.5, 0, 0.5], ["O", "4e", 0.208, 0.0077, 0.2609], ["O", "4e", 0.2645, 0.7162, 0.0266], ["O", "4e", 0.3146, 0.2363, 0.0284]], "relaxed_in": "r²SCAN+U (U = 2.3 eV on Co and 3 eV on W)", "starting_structure": "a measured one from the Crystallography Open Database"}, "values": {"conductivity_W_per_m_K": 2.0, "conductivity_by_axis_W_per_m_K": {"a": 2.0, "b": 1.9, "c": 2.0}, "isotopically_pure_conductivity_W_per_m_K": 2.0, "conductivity_in_100_nm_grains_W_per_m_K": 1.8, "conductivity_by_axis_within_one_100_nm_grain_W_per_m_K": {"a": 1.8, "b": 1.7, "c": 1.8}, "frequency_below_which_heat_is_carried_in_100_nm_grains_cm-1": {"50%": 66, "90%": 401}, "percent_of_heat_by_the_lowest_three_branches_in_100_nm_grains": 58, "lattice_thermal_diffusivity_mm2_per_s": 0.64, "isochoric_heat_capacity_MJ_per_m3_K": 3.11, "heat_carriers": {"median_free_path_nm": 9.1, "median_speed_km_per_s": 2.7, "median_lifetime_ps": 3.3, "percent_of_heat_capacity_that_carries_half_the_heat": 0.68}, "frequency_below_which_heat_is_carried_cm-1": {"50%": 60, "90%": 366}, "percent_of_heat_by_frequency_cm-1": {"0 to 100": 70, "100 to 200": 12, "200 to 300": 4, "300 to 400": 5, "400 to 500": 3, "500 to 600": 4, "over 600": 2}, "percent_of_heat_by_branch": {"1": 18, "2": 25, "3": 21, "4": 1, "5": 4, "6": 1, "7 to 60": 30}, "modes_that_carry_the_most_heat": [{"branch": 3, "at": "q = (1/9, 0, −1/5)", "equivalent_wavevectors": 2, "frequency_cm-1": 47, "speed_km_per_s": 6.0, "lifetime_ps": 11, "percent_of_heat": 4.3}, {"branch": 3, "at": "q = (1/9, 0, 0)", "equivalent_wavevectors": 2, "frequency_cm-1": 49, "speed_km_per_s": 5.9, "lifetime_ps": 9.2, "percent_of_heat": 3.7}, {"branch": 3, "at": "q = (0, 1/9, 0)", "equivalent_wavevectors": 2, "frequency_cm-1": 38, "speed_km_per_s": 5.5, "lifetime_ps": 10, "percent_of_heat": 3.1}, {"branch": 2, "at": "q = (0, 1/9, 0)", "equivalent_wavevectors": 2, "frequency_cm-1": 22, "speed_km_per_s": 3.3, "lifetime_ps": 22, "percent_of_heat": 2.4}, {"branch": 3, "at": "q = (1/9, 1/9, −1/5)", "equivalent_wavevectors": 4, "frequency_cm-1": 57, "speed_km_per_s": 5.4, "lifetime_ps": 3.7, "percent_of_heat": 2.0}, {"branch": 3, "at": "q = (1/9, 1/9, 0)", "equivalent_wavevectors": 4, "frequency_cm-1": 60, "speed_km_per_s": 5.3, "lifetime_ps": 3.8, "percent_of_heat": 2.0}, {"branch": 2, "at": "q = (0, 0, 1/5)", "equivalent_wavevectors": 2, "frequency_cm-1": 29, "speed_km_per_s": 3.2, "lifetime_ps": 16, "percent_of_heat": 1.9}, {"branch": 2, "at": "q = (1/9, 1/9, −1/5)", "equivalent_wavevectors": 4, "frequency_cm-1": 32, "speed_km_per_s": 3.0, "lifetime_ps": 10, "percent_of_heat": 1.8}], "heat_capacity_weighted_anharmonic_linewidth_percent_of_frequency": 6.1, "cubic_forces_at_classical_thermal_displacements_percent_of_harmonic": 21, "four_phonon_percent_of_heat_carrying_phonons_scattering": 17, "tunnelling_percent_of_conductivity": 31}, "ground_state": {"method": "r²SCAN+U", "program": "dft", "energy_above_hull_meV_per_atom": 0, "magnetic_order": "antiferromagnetic"}, "notes_on_the_results": {"notes": ["The conductivity would be 15% higher without four-phonon scattering, and unchanged in the relaxation-time approximation.", "Our own correction for the longest sound waves, which phono3py's mesh samples poorly, gives 10% of the conductivity.", "Tunnelling isn't calculated again for the mean values without four-phonon scattering, with one isotope of each element and in grains, but is held at 0.63 W/(m K).", "By the fitted force constants, the lowest optical mode at Γ is 81 cm⁻¹, with 61% of its kinetic energy on Sr and 39% on O (19% on O2 and 19% on O3); and the lowest mode of the waves that double the cell, at q = (0, 0, 1/2), is 58 cm⁻¹, moving the atoms mostly along b, with 46% of its kinetic energy on Sr, 28% on W and 19% on O.", "At 600 K its phonons are strongly damped. Heat then also shifts their frequencies, which is left out, and can change the value by a third or more.", "A separate calculation of its harmonic spectrum, by frozen waves, found no imaginary mode at its own wavevectors."]}, "run_times": {"this_property": ["Drawing of randomly displaced supercells: 4 s on 4 vCPUs (AMD EPYC).", "r²SCAN+U single point, 40 runs (spin-polarised): from 76 s (120 atoms, 4 k-points) to 11 min (200 atoms, 2 k-points) on 16 vCPUs (AMD EPYC), summing to 2.2 h.", "PBEsol+U single point, 2 runs (40 atoms, 16 k-points, spin-polarised): 54 to 67 s each on 4 vCPUs (AMD EPYC).", "PBEsol+U single point (40 atoms, 80 k-points, spin-polarised): 40 s on 16 vCPUs (AMD EPYC).", "PBEsol+U search for the lowest filling of the orbitals (40 atoms, 9 k-points, spin-polarised, light settings): 12 min on 4 vCPUs (AMD EPYC).", "PBEsol+U relaxation (40 atoms, 16 k-points, spin-polarised, 5 steps): 32 s on 16 vCPUs (AMD EPYC).", "PBEsol+U single point with band energies, 2 runs (40 atoms, 80 k-points, spin-polarised): 44 s (bands at 20 k-points) and 67 s (bands at 61 k-points) on 16 vCPUs (AMD EPYC).", "PBEsol+U DFPT permittivity and Born charges with their ground state (40 atoms, 32 k-points, 128-point k-mesh for the field's response in a reduced basis, spin-polarised): 16 min on 16 vCPUs (AMD EPYC).", "phono3py and FourPhonon, phonon Boltzmann transport with three-phonon scattering and randomly sampled four-phonon processes, after a fit of force constants to given forces (20 atoms, 405 three-phonon q-points): 5.3 min on 16 vCPUs (AMD EPYC).", "Together these used 42 vCPU-hours."]}}